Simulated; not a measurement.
{"formula": "CrPd9Ga2", "space_group": "P4/mmm", "property": "plasma frequency and Fermi velocity", "method": {"name": "r²SCAN", "program": "The DFT code and BoltzTraP2 26.3.1", "known_error": "In our tests on 28 metals, its plasma frequencies missed the measured ones by 13% in the median and were mostly too high, most of all in the magnets Fe and FeSn, at 1.7 and 2.6 times the measured."}, "notes": ["BoltzTraP2 interpolated the bands from 7500 irreducible k-points. The sums over the Fermi surface are at 300 K, without spin–orbit coupling. The plasma frequency is Drude's, unscreened. All electrons are taken to have one mean free path λ, which isn't calculated. Correlations that make electrons heavier are left out.", "These are the figures of the magnetic order that is given, and can change much with that order.", "The remaining notes are on the crystal's structure and ground state.", "r²SCAN puts the magnetic metals Cr, Fe and Co too low in energy beside many of their compounds, so one that has been made can seem unstable, most of all where that element is among its competing phases.", "r²SCAN can give a metal moments that are too large, or that the real one lacks, and can choose the wrong order."], "structure": {"cell": {"a": 3.903, "c": 11.554}, "sites": [["Cr", "1a", 0, 0, 0], ["Pd", "1c", 0.5, 0.5, 0], ["Pd", "2e", 0, 0.5, 0.5], ["Pd", "2h", 0.5, 0.5, 0.3329], ["Pd", "4i", 0, 0.5, 0.1671], ["Ga", "2g", 0, 0, 0.3366]], "relaxed_in": "r²SCAN", "starting_structure": "a calculated one from the Alexandria database"}, "values": {"plasma_frequency_eV": 3.0, "rms_fermi_velocity_1e5_m_per_s": 2.54, "resistivity_times_mean_free_path_1e-16_ohm_m2": 15.7, "lowest_plasma_frequency_eV": 2.59, "highest_plasma_frequency_eV": 3.18, "resistivity_times_mean_free_path_along_best_axis_1e-16_ohm_m2": 14.4, "resistivity_times_mean_free_path_along_worst_axis_1e-16_ohm_m2": 19.2}, "ground_state": {"method": "r²SCAN", "program": "dft", "energy_above_hull_meV_per_atom": 35, "magnetic_order": "antiferromagnetic"}, "notes_on_the_results": {"notes": ["The plasma frequency is 3.18 eV in the ab plane and 2.59 along c, with a root mean square of 3.00. On their own k-mesh, these sums have 0.78 states per eV and atom at the Fermi level.", "The resistivity times λ is 14.4 × 10⁻¹⁶ Ω m² in the ab plane and 19.2 along c, with a harmonic mean of 15.7."]}, "run_times": {"this_property": ["r²SCAN single point with band energies, 70 runs (24 atoms, 294 k-points, spin-polarised): from 45 s (bands at 30 k-points) to 2.3 min (bands at 200 k-points) on 16 vCPUs, summing to 2.0 h.", "BoltzTraP2, band interpolation and Boltzmann transport, 6 runs (24 atoms): from 5 s (36 bands, 30 irreducible k-points) to 1.9 min (36 bands, 2,763 irreducible k-points) on 4 vCPUs (AMD EPYC), summing to 2.7 min.", "BoltzTraP2, band interpolation and Boltzmann transport (24 atoms, 36 bands, 7,500 irreducible k-points): 5.8 min on 32 vCPUs (AMD EPYC).", "Together these used 36 vCPU-hours."]}}